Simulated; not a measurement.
{"formula": "CoCr2O4", "space_group": "Fd-3m", "property": "the electronic and static permittivities, Born charges and optical vibrations at Γ", "method": {"name": "the dielectric response, starting from the crystal as relaxed in r²SCANh", "program": "our DFT code", "run_in": "PBEsol+U", "as_run": ["Perturbation theory here doesn't take r²SCANh with spin, so the crystal was relaxed again in PBEsol+U, with a U of 3.32 eV on Co and 2.8 eV on Cr. Its cell is then 0.4% larger, and its gap on the k-mesh is 2.21 eV."], "in_general": "Perturbation theory gives the electronic permittivity and Born charges, without dispersion corrections. Where it can't take the ground state's functional, the crystal is relaxed in another. Harmonic vibrations give the ions' part. Against measurements, r²SCAN's electronic permittivity was typically 5% off (HSE06's 2%), at worst 31% high or 66% low, and the top frequency 3%. Across 120 crystals, r²SCAN's static permittivity was typically 4% off below 20, and 21% above. Our DFT code gives the electrons' response and force constants. A repeat uses VASP. Our own scripts take slopes where VASP gives only forces or Berry phases, impose symmetry and sum rules, find the modes, and apply Gonze and Lee's formulas.", "caveats": ["In our tests on other crystals, without a U, PBEsol's electronic permittivity was typically 10% above measurement, and more at narrow gaps."]}, "notes": ["Our DFT code calculated the response to a field and the vibrations at Γ by perturbation theory in PBEsol+U, for the relaxed crystal, in its magnetic order."], "structure": {"origin_choice": 2, "cell": {"a": 8.313}, "sites": [["Co", "8a", 0.125, 0.125, 0.125], ["Cr", "16d", 0.5, 0.5, 0.5], ["O", "32e", 0.2617, 0.2617, 0.2617]], "relaxed_in": "r²SCANh", "starting_structure": "a measured one from the Crystallography Open Database"}, "values": {"electronic_permittivity": 6.08, "static_permittivity": 11.2, "refractive_index": 2.465, "birefringence": 0, "lowest_optical_vibration_at_Γ_in_cm⁻¹": 192, "highest_vibration_at_Γ_without_the_longitudinal_shift_in_cm⁻¹": 664, "highest_vibration_at_Γ_with_the_longitudinal_shift_in_cm⁻¹": 672}, "notes_on_the_results": {"notes": ["Perturbation theory here doesn't take r²SCANh with spin, so the crystal was relaxed again in PBEsol+U, with a U of 3.32 eV on Co and 2.8 eV on Cr. Its cell is then 0.4% larger, and its gap on the k-mesh is 2.21 eV. In our tests on other crystals, without a U, PBEsol's electronic permittivity was typically 10% above measurement, and more at narrow gaps.", "Electronic permittivity ε∞, with the ions held: 6.08. Well below the gap and above the vibrations, the mean gives a refractive index of 2.465.", "Born charges in e, as means over directions: Co +2.40, Cr +3.10 (principal values +2.61, +2.61 and +4.08), O −2.15.", "Static permittivity, with the ions free and the cell held: 11.2. Of the 5.14 that the ions add to the mean, 3.53 comes from the vibration at 481 cm⁻¹ (kinetic energy 66% O and 34% Cr), 0.73 from that at 583 cm⁻¹ (80% O and 19% Cr) and 0.67 from that at 208 cm⁻¹ (60% Co, 27% Cr and 13% O). The polar vibrations' mean frequency, weighted by what each adds and taken over inverse squares, is 387 cm⁻¹.", "Optical vibrations at Γ, without the longitudinal shift, in cm⁻¹: 192 (×3), 196 (×3), 208* (×3), 323 (×2), 387* (×3), 426 (×3), 450 (×2), 452 (×3), 478 (×2), 481* (×3), 494, 499 (×3), 582 (×3), 583* (×3), 635, 664. Those marked * are infrared-active. The lowest one's kinetic energy is 94% Co, and the highest one's 100% O. With the field that a long polar wave brings, the highest frequency in any direction is 672 cm⁻¹, and that vibration's kinetic energy is 73% O and 24% Cr."]}, "run_times": {"this_calculation": ["Our DFT code, PBEsol+U single point, 5 runs (14 atoms, spin-polarised): from 4 s (4×4×4 k-mesh, light settings) to 13 s (7×7×7 k-mesh) on 4 vCPUs (AMD EPYC), summing to 31 s.", "Our DFT code, PBEsol+U search for the lowest filling of the orbitals, 2 runs (14 atoms, 16 k-points, spin-polarised, light settings): 3 to 6 s each on 4 vCPUs (AMD EPYC).", "Our DFT code, PBEsol+U relaxation (14 atoms, 4×4×4 k-mesh, spin-polarised, 4 steps): 14 s on 4 vCPUs (AMD EPYC).", "Our DFT code, PBEsol+U single point with band energies, 4 runs (14 atoms, 7×7×7 k-mesh, spin-polarised): from 13 s (bands at 21 k-points) to 15 s (bands at 34 k-points) on 4 vCPUs (AMD EPYC), summing to 55 s.", "Our DFT code, PBEsol+U DFPT Γ-point phonons, permittivity and Born charges with their ground state (14 atoms, 5×5×5 k-mesh, spin-polarised): 6.2 min on 16 vCPUs (AMD EPYC).", "Together these used 1.8 vCPU-hours."]}}